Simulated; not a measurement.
{"formula": "Sr2SnO4", "space_group": "P4_2/ncm", "property": "dielectric response", "method": {"name": "r²SCAN perturbation theory, at 0 K", "program": "dft", "known_error": "In our tests against measurements, in r²SCAN, electronic permittivities of main-group and closed-shell compounds were typically 4% too high (65 crystals), and static ones under 20 were 4% off (85, mostly measured at room temperature)."}, "notes": ["The indices and the reflectance, at normal incidence, hold well below the gap and above the vibrations, and the polarisability is by Clausius and Mossotti's relation. A single permittivity is a mean over directions, and the single index and the reflectance follow from the mean electronic permittivity. The principal indices are listed lowest first, and the birefringence is their spread.", "Tensors have x along a and y in the plane of a and b, and a Born tensor is that of the atom at its site's listed position, with a row for each direction of the field. An element's sites are numbered in the structure's order.", "The listed frequencies are harmonic, at Γ and transverse, with each degenerate set given once. Stability away from Γ wasn't calculated.", "The values leave out spin–orbit coupling.", "The remaining notes are on the crystal's structure and ground state.", "The gap in r²SCAN is typically 20 to 30% too narrow, by our tests."], "values": {"static_permittivity": 14.4, "electronic_permittivity": 3.64, "ionic_permittivity": 10.8, "refractive_index": 1.91, "principal_refractive_indices": [1.905, 1.905, 1.909], "birefringence": 0.004, "reflectance_below_the_gap": 0.097, "electronic_polarisability_Å3_per_formula_unit": 11.6, "static_permittivity_tensor": [[16.2, 0, 0], [0, 16.2, 0], [0, 0, 11.0]], "electronic_permittivity_tensor": [[3.63, 0, 0], [0, 3.63, 0], [0, 0, 3.65]], "born_charges_e": [{"site": "Sr", "mean": 2.44, "tensor": [[2.35, 0.05, 0.02], [0.05, 2.35, 0.02], [-0.01, -0.01, 2.6]]}, {"site": "Sn", "mean": 4.06, "tensor": [[4.28, 0, -0.04], [0, 4.28, -0.04], [0.16, 0.16, 3.62]]}, {"site": "O1", "mean": -2.26, "tensor": [[-2.55, -0.68, 0], [-0.68, -2.55, 0], [0, 0, -1.66]]}, {"site": "O2", "mean": -2.26, "tensor": [[-2.55, -0.62, 0], [-0.62, -2.55, 0], [0, 0, -1.69]]}, {"site": "O3", "mean": -2.21, "tensor": [[-1.94, 0.01, 0], [0.01, -1.94, 0], [0.02, 0.02, -2.73]]}], "infrared_active_frequencies_cm-1": [67, 128, 129, 140, 147, 181, 212, 228, 230, 253, 264, 271, 280, 344, 360, 548, 550, 639, 686], "permittivity_that_each_adds": [0.0, 0.0, 0.11, 2.77, 1.09, 1.11, 0.18, 0.35, 0.04, 1.76, 0.61, 0.07, 1.24, 0.62, 0.13, 0.0, 0.36, 0.18, 0.17], "other_optical_frequencies_cm-1": [56, 81, 102, 104, 107, 112, 118, 120, 127, 128, 131, 144, 147, 167, 167, 170, 175, 201, 211, 218, 222, 241, 249, 263, 274, 333, 334, 346, 351, 358, 361, 373, 390, 419, 495, 554, 573, 603, 634, 761], "highest_polar_longitudinal_frequency_cm-1": 735}, "structure": {"origin_choice": 2, "cell": {"a": 5.773, "c": 12.502}, "sites": [["Sr", "8i", 0.0116, 0.0116, 0.1468], ["Sn", "4c", 0, 0, 0.5], ["O", "4a", 0.75, 0.25, 0], ["O", "4e", 0.25, 0.25, 0.4753], ["O", "8i", 0.0364, 0.0364, 0.6628]], "relaxed_in": "r²SCAN", "starting_structure": "a calculated one from the Materials Project"}, "ground_state": {"method": "r²SCAN", "program": "dft", "energy_above_hull_meV_per_atom": 0, "magnetic_order": "none"}, "notes_on_the_results": {"notes": ["Of the 10.8 that the ions add to the mean permittivity, 2.77 comes from the vibration at 140 cm⁻¹ (kinetic energy 54% Sr, 29% Sn and 17% O), 1.76 from that at 253 cm⁻¹ (83% O and 16% Sn) and 1.24 from that at 280 cm⁻¹ (79% O and 19% Sn). The lowest vibration that adds 0.1 or more is at 129 cm⁻¹ (88% Sr), and adds 0.11. The polar vibrations' mean frequency, weighted by what each adds and taken over inverse squares, is 188 cm⁻¹.", "The lowest optical vibration's kinetic energy is 72% O and 28% Sr, and the highest one's 100% O.", "The structure's symmetry forbids piezoelectricity.", "The remaining notes are on the crystal's structure and ground state.", "The crystal's relaxation began in space group Pccn with 28 atoms in the primitive cell, and ended within 0.03 Å of the higher symmetry of space group P4_2/ncm."]}, "run_times": {"this_property": ["r²SCAN DFPT Γ-point phonons, permittivity and Born charges with their ground state (28 atoms, 24 k-points, 288-point k-mesh for the field's response in a reduced basis): 13 min on 16 vCPUs (AMD EPYC)."]}}